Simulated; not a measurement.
{"series": "Scattering at the faces of Al (fcc), with a thin quenched layer of Al2O3", "what_changes": "the face", "about": "These values are gathered from the members' own records, and the series may have further members that aren't given here. A pair of members is compared in the methods that have both. The methods disagree on it if two put it in opposite orders, each by more than any stated margin, and it's otherwise too close to tell if one is within that margin. Signs are counted likewise. A percentage is null where the mean size is within the margin. Agreement between methods doesn't show that they're right.", "quantities": [{"quantity": "drift_lost", "methods_and_checks": ["Plane-wave PAW DFT in the DFT code gave the probabilities with which the face reflects each Bloch state at the Fermi level of a half-infinite crystal into each other one. Boltzmann's equation then gave what that costs a current along the face, with the crystal's own band velocities and one mean free path for all states. Nothing is fitted. Structures were relaxed in r²SCAN (with rVV10 under a sheet), in cells about 1 nm wide, but for steps and ordered layers. A learned potential first relaxed any defects and roughness, and annealed or melted any cover that was laid at random, which may have ordered. All methods share those structures. Faces and their endings were chosen by their geometry, and not by their energies. drift_lost is 0 for a face that keeps every electron's velocity along it, and 1 for a diffuse one, and it passes 1 where electrons are turned back. One minus it is the specularity that gives a thick film the same resistivity under Fuchs' boundary condition on this crystal's own Fermi surface. That isn't the one that the free-electron formula would fit, nor the share that keeps its wavevector. The added resistivity times the thickness is for one such face on a film that is much thicker than the mean free path, and doesn't depend on that path. Both are means over the current's directions in the face, unless one is named. A point defect's cross-section is the rise in drift_lost over the flat bare face's, times the area for each defect. The atoms are frozen. Left out are roughness on scales beyond the cell, any conduction by surface states or by a covering layer itself, collisions while an electron lingers at the face, and a thin film's own quantised bands. This method missed its lab check. The main method differed from 14 measured rises in resistivity of thin single-crystal films, of 6 elemental metals, by a factor of 1.8 on average (all too low), with a guessed roughness or cover and the other face diffuse. In the one magnet it was over fourfold too low. It differed from 12 measured effects of covering or roughening a face by a factor of 2.0 on average, and on differences between one metal's covers did hardly better than predicting none. Nearly all of those measurements are from one laboratory. No compound has a firm check. Earlier calculations of scattering at faces missed too. For adsorbates in eight small cells, a cutoff of 570 eV, a thicker slab and a denser self-consistent mesh each moved drift_lost by at most 1.5%, four times the summed k-points by at most 3% (but one bare face's by 7%), and a deeper and finer relaxation by at most 6%. Cells 1.5 times as wide moved it by at most 3% for four rough faces and by +13% for an oxidised one, and raised four lone adsorbates' cross-sections by 0 to 23%. A smearing of 0.2 eV can itself change a face's reflections. Quantum wave packets, in tight-binding models fitted to DFT, were run on wide unrelaxed films 4 to 10 nm thick, with a lifetime of 15 fs. Their rise over the bulk's resistivity was the following multiple of this model's for the same finite film: 1.07 to 1.4 for rough Cu(111) and Cu(100), 1.4 to 1.6 for rough Rh(111), 1.6 to 2.4 for rough Mo(100), 0.8 to 0.9 for flat Cu(111), 1.2 to 1.3 for flat Rh(111), and 1.6 to 1.9 for flat Mo(100). On flat Cu(100) they gave a rise of 2 to 4%, where this model gives under 0.5%."], "members": [{"member": "Al(111)", "note": "Its two samples' drift_lost differs by 0.06.", "r²SCAN": 0.822, "PBEsol": 0.808, "LAK": 0.831}, {"member": "Al(100)", "note": "Its two samples' drift_lost differs by 0.15.", "r²SCAN": 0.746, "PBEsol": 0.731, "LAK": 0.759}], "agreement": {"margin": 0.02, "all methods": {"on_each_member's_sign": {"agree": 2, "disagree": 0}, "on_each_pair's_order": {"agree": 1, "disagree": 0}}, "PBEsol against r²SCAN": {"on_each_member's_sign": {"agree": 2, "disagree": 0}, "on_each_pair's_order": {"agree": 1, "disagree": 0}, "mean_difference": -0.0145, "mean_absolute_difference_as_percent_of_the_mean_size": 1.8, "mean_absolute_difference_in_changes_between_members_as_percent_of_their_mean_size": 1.3}, "LAK against r²SCAN": {"on_each_member's_sign": {"agree": 2, "disagree": 0}, "on_each_pair's_order": {"agree": 1, "disagree": 0}, "mean_difference": 0.011, "mean_absolute_difference_as_percent_of_the_mean_size": 1.4, "mean_absolute_difference_in_changes_between_members_as_percent_of_their_mean_size": 5.3}}}, {"quantity": "one face's added resistivity times the film's thickness, in µΩ cm nm", "methods_and_checks": ["Plane-wave PAW DFT in the DFT code gave the probabilities with which the face reflects each Bloch state at the Fermi level of a half-infinite crystal into each other one. Boltzmann's equation then gave what that costs a current along the face, with the crystal's own band velocities and one mean free path for all states. Nothing is fitted. Structures were relaxed in r²SCAN (with rVV10 under a sheet), in cells about 1 nm wide, but for steps and ordered layers. A learned potential first relaxed any defects and roughness, and annealed or melted any cover that was laid at random, which may have ordered. All methods share those structures. Faces and their endings were chosen by their geometry, and not by their energies. drift_lost is 0 for a face that keeps every electron's velocity along it, and 1 for a diffuse one, and it passes 1 where electrons are turned back. One minus it is the specularity that gives a thick film the same resistivity under Fuchs' boundary condition on this crystal's own Fermi surface. That isn't the one that the free-electron formula would fit, nor the share that keeps its wavevector. The added resistivity times the thickness is for one such face on a film that is much thicker than the mean free path, and doesn't depend on that path. Both are means over the current's directions in the face, unless one is named. A point defect's cross-section is the rise in drift_lost over the flat bare face's, times the area for each defect. The atoms are frozen. Left out are roughness on scales beyond the cell, any conduction by surface states or by a covering layer itself, collisions while an electron lingers at the face, and a thin film's own quantised bands. This method missed its lab check. The main method differed from 14 measured rises in resistivity of thin single-crystal films, of 6 elemental metals, by a factor of 1.8 on average (all too low), with a guessed roughness or cover and the other face diffuse. In the one magnet it was over fourfold too low. It differed from 12 measured effects of covering or roughening a face by a factor of 2.0 on average, and on differences between one metal's covers did hardly better than predicting none. Nearly all of those measurements are from one laboratory. No compound has a firm check. Earlier calculations of scattering at faces missed too. For adsorbates in eight small cells, a cutoff of 570 eV, a thicker slab and a denser self-consistent mesh each moved drift_lost by at most 1.5%, four times the summed k-points by at most 3% (but one bare face's by 7%), and a deeper and finer relaxation by at most 6%. Cells 1.5 times as wide moved it by at most 3% for four rough faces and by +13% for an oxidised one, and raised four lone adsorbates' cross-sections by 0 to 23%. A smearing of 0.2 eV can itself change a face's reflections. Quantum wave packets, in tight-binding models fitted to DFT, were run on wide unrelaxed films 4 to 10 nm thick, with a lifetime of 15 fs. Their rise over the bulk's resistivity was the following multiple of this model's for the same finite film: 1.07 to 1.4 for rough Cu(111) and Cu(100), 1.4 to 1.6 for rough Rh(111), 1.6 to 2.4 for rough Mo(100), 0.8 to 0.9 for flat Cu(111), 1.2 to 1.3 for flat Rh(111), and 1.6 to 1.9 for flat Mo(100). On flat Cu(100) they gave a rise of 2 to 4%, where this model gives under 0.5%."], "members": [{"member": "Al(111)", "note": "Its two samples' drift_lost differs by 0.06.", "r²SCAN": 7.78, "PBEsol": 7.22, "LAK": 8.03}, {"member": "Al(100)", "note": "Its two samples' drift_lost differs by 0.15.", "r²SCAN": 8.44, "PBEsol": 7.74, "LAK": 8.79}], "agreement": {"margin": 0.3, "all methods": {"on_each_member's_sign": {"agree": 2, "disagree": 0}, "on_each_pair's_order": {"agree": 1, "disagree": 0}}, "PBEsol against r²SCAN": {"on_each_member's_sign": {"agree": 2, "disagree": 0}, "on_each_pair's_order": {"agree": 1, "disagree": 0}, "mean_difference": -0.63, "mean_absolute_difference_as_percent_of_the_mean_size": 7.8, "mean_absolute_difference_in_changes_between_members_as_percent_of_their_mean_size": 21.2}, "LAK against r²SCAN": {"on_each_member's_sign": {"agree": 2, "disagree": 0}, "on_each_pair's_order": {"agree": 1, "disagree": 0}, "mean_difference": 0.3, "mean_absolute_difference_as_percent_of_the_mean_size": 3.7, "mean_absolute_difference_in_changes_between_members_as_percent_of_their_mean_size": 15.2}}}]}